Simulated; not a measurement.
{"formula": "Zn3Ti2O7", "space_group": "Cmc2_1", "property": "piezoelectric response", "method": {"name": "r²SCAN, from the Berry phases and stresses of strained cells, the Born charges and the vibrations at Γ, at 0 K", "program": "dft", "known_error": "In our tests of r²SCAN on three crystals like wurtzite, d₃₃ was 2 to 20% from the measured one, and a soft crystal's coefficients, or those whose electrons' and atoms' parts largely cancel, can be much further off."}, "notes": ["The coefficients are the independent ones of one domain, in Voigt's notation, with x along a and y in the plane of a and b. e is for a held strain, and d for a free crystal. Both change sign in the inverted crystal.", "The remaining notes are on the crystal's structure and ground state.", "The gap in r²SCAN is typically 20 to 30% too narrow, by our tests."], "structure": {"cell": {"a": 18.09, "b": 5.168, "c": 5.225}, "sites": [["Zn", "4a", 0, 0.2442, 0], ["Zn", "8b", 0.1991, 0.2717, 0.0772], ["Ti", "8b", 0.1037, 0.2527, 0.5421], ["O", "4a", 0, 0.1319, 0.5875], ["O", "8b", 0.0779, 0.4283, 0.2042], ["O", "8b", 0.1299, 0.0777, 0.8441], ["O", "8b", 0.2046, 0.3588, 0.4567]], "relaxed_in": "r²SCAN", "starting_structure": "a calculated one from the Alexandria database"}, "values": {"largest_longitudinal_e_C_per_m2": 6.19, "largest_longitudinal_d_pC_per_N": 35.5, "largest_shear_d_pC_per_N": 65.5, "size_of_hydrostatic_d_pC_per_N": 20.7, "largest_longitudinal_g_mV_m_per_N": 42.1, "largest_thickness_coupling_k2_percent": 20.0, "largest_shear_thickness_coupling_k2_percent": 27.4, "largest_clamped_film_e31f_C_per_m2": 3.4, "largest_harvesting_figure_GPa": 13.8, "e_C_per_m2": {"e15": 0.59, "e24": 4.02, "e31": 0.29, "e32": 3.67, "e33": 5.5}, "d_pC_per_N": {"d15": 8.2, "d24": 65.5, "d31": -14.3, "d32": 12.0, "d33": 22.9}, "elastic_constants_GPa": {"C11": 305, "C12": 118, "C13": 141, "C22": 271, "C23": 91.5, "C33": 280, "C44": 61.4, "C55": 72.4, "C66": 87.3}}, "ground_state": {"method": "r²SCAN", "program": "dft", "energy_above_hull_meV_per_atom": 68, "magnetic_order": "none"}, "notes_on_the_results": {"notes": ["The longitudinal e is largest in size along (x, y, z) = (0.00, 0.61, 0.79), at +6.19 C/m². Of that, −0.07 comes from the electrons with the atoms held, and +6.26 from the atoms' shifts.", "A plate's most nearly longitudinal thickness vibration has a coupling k² of up to 20.0%, with the plate's normal along (x, y, z) = (0.00, 0.62, 0.79). Along it, the static permittivity with the cell held is 69.8, and the stiffness against stretching is 248 GPa. A shear thickness vibration's k² is up to 27.4%, with the normal along b. Its motion is along (x, y, z) = (0.00, 0.00, 1.00), with an e of 4.02 C/m² in size and a stiffness at zero field of 61.4 GPa. The static permittivity along that normal is 79.0.", "In a film that its substrate holds in the plane, the transverse coefficient e₃₁,f, which is the charge on its faces for a stretch in the plane, is up to 3.40 C/m² in size, with the film's normal along (x, y, z) = (0.00, 0.88, 0.48). With that normal, e₃₁,f is −3.40 C/m² for a stretch along (x, y, z) = (0.00, −0.48, 0.88), against −2.74 for one across that. Of the −3.40, +0.03 comes from the electrons with the atoms held, and −3.43 from the atoms' shifts, to which the vibration at 118 cm⁻¹ (44% Ti, 43% Zn and 13% O, by kinetic energy) gives −3.51. The harvesting figure e₃₁,f²/ε is up to 13.8 GPa, with the normal along (x, y, z) = (0.10, 0.87, 0.49), where the film's relative permittivity is 94.5.", "In size, the largest longitudinal d is 35.5 pC/N, along (x, y, z) = (0.00, 0.73, 0.69). The largest voltage coefficient g of a plate with electrodes on its faces, which is d over the free crystal's permittivity, both along its normal, is 42.1 mV m/N, along (x, y, z) = (0.00, 0.66, 0.75). The largest shear coefficient of any cut is 65.5 pC/N in size, with the field along b, and the shear in a plane that contains the field. The hydrostatic coefficient, which is the polarisation that an equal pressure on all sides gives, is 20.7 pC/N in size. For a field along the polar axis, in whichever sense gives the larger result, the least of the three principal strain coefficients is −14.3 pC/N."]}, "run_times": {"this_property": ["r²SCAN DFPT Γ-point phonons, permittivity and Born charges with their ground state (24 atoms, 36 k-points, further k-points of its own for the field's response): 2.6 min on 4 vCPUs (AMD EPYC 9R45).", "r²SCAN single point with Berry-phase polarisation (24 atoms, 5×5×5 k-mesh): 56 s on 4 vCPUs (Intel Xeon).", "r²SCAN single point with Berry-phase polarisation, 6 runs (24 atoms, 5×5×5 k-mesh): 14 to 20 s each on 16 vCPUs, summing to 91 s.", "Together these used 38 vCPU-minutes."]}}